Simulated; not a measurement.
{"formula": "Mg3Pd2Ga3", "space_group": "Cmcm", "property": "Bader charges", "method": {"name": "r²SCAN, with Bader's analysis of the density", "program": "our DFT code", "known_error": "In our tests on over 100 crystals, our DFT code's and VASP's mean charges of an element differed by 0.01 e in the median, and by about 0.3 e at most, in perchlorates, where our DFT code's match a calculation with all the electrons."}, "notes": ["Sites are numbered by element in the order of the structure's list, and are given only where an element's atoms differ by 0.05 e or more.", "A Bader charge is not an oxidation state: in a salt it's usually smaller, and in an alloy it also counts how the atoms share the space.", "Our own script averages the atoms' charges, and gives any maximum of the density on a bond between two like atoms of a non-metal or metalloid to those atoms.", "Electrons between the atoms, as in an electride, count as an atom's unless the density has a maximum there."], "structure": {"cell": {"a": 4.231, "b": 9.791, "c": 13.723}, "sites": [["Mg", "4c", 0, 0.1541, 0.25], ["Mg", "8f", 0, 0.425, 0.1104], ["Pd", "8f", 0, 0.2875, 0.6065], ["Ga", "4c", 0, 0.8685, 0.25], ["Ga", "8f", 0, 0.1203, 0.0384]], "relaxed_in": "r²SCAN", "starting_structure": "a calculated one from the Alexandria database"}, "values": {"mean_charges_e": {"Mg": 1.57, "Pd": -1.55, "Ga": -0.54}, "charges_of_unlike_sites_e": {"Ga1": -1.12, "Ga2": -0.25}, "mean_basin_volumes_Å3": {"Mg": 6.7, "Pd": 26.9, "Ga": 22.7}}, "ground_state": {"method": "r²SCAN", "program": "our DFT code", "energy_above_hull_meV_per_atom": 31, "magnetic_order": "none"}, "run_times": {"this_property": ["Our DFT code, r²SCAN single point with Bader charges (16 atoms, 324 k-points): 23 s on 16 vCPUs (Intel Xeon)."]}}